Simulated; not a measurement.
{"formula": "Ba2SiTe2S2", "space_group": "P2_1/m", "property": "surface energy and band edges", "of": {"face": "(1 0 -4)", "termination": "Ba0.5Te0.5 (out of Ba2SiTe2S2), with half a plane of Ba2SiTe2S2 at 2.25 Å, Ba1.5SiTe1.5S2 (out of Ba2SiTe2S2) at 4.54 Å and Ba2SiTe2S2 at 6.82 Å beneath it as cut"}, "method": {"name": "r²SCAN+rVV10 on a slab, with HSE06 for the band edges that are marked so", "program": "dft", "known_error": "In our tests on ten faces, ionisation energies were on average 0.4 eV off in HSE06 and 0.8 in r²SCAN, and up to 1.1 and 1.7 too low (MgO), and seven faces' affinities 0.3 and 0.4 eV off on average, and up to 0.9 and 1.2; the surface energy is untested."}, "notes": ["The cut isn't flat, but goes round some atoms.", "The cut breaks 8.4 Ba–S (3.25 to 3.31 Å) and 5.2 Ba–Te (3.56 to 3.98 Å) bonds per nm², for the two new faces together.", "The slab is bare and stoichiometric. A learned potential (PET-OMat) chose its cut and starting positions, from which r²SCAN+rVV10 relaxed it, with its middle held. A reconstruction may have been missed.", "The remaining notes are on the crystal's structure and ground state.", "The gap in r²SCAN+rVV10 is typically 20 to 30% too narrow, by our tests.", "With spin–orbit coupling a gap in r²SCAN+rVV10 is usually too narrow, so it needn't be nearer the real one than the gap without."], "structure": {"cell": {"a": 7.223, "b": 6.99, "c": 9.173, "beta": 108.55}, "sites": [["Ba", "2e", 0.2069, 0.25, 0.0474], ["Ba", "2e", 0.2251, 0.25, 0.5578], ["Si", "2e", 0.7971, 0.25, 0.2035], ["Te", "2e", 0.6079, 0.25, 0.3906], ["Te", "2e", 0.6268, 0.25, 0.9188], ["S", "4f", 0.0148, 0.5082, 0.7459]], "relaxed_in": "r²SCAN+rVV10", "starting_structure": "a calculated one from the Open Quantum Materials Database", "slab": {"atoms": 112, "thickness_A": 18.3, "surface_cell": {"a": 6.99, "b": 27.39, "gamma": 90.0}}}, "values": {"surface_energy_J_per_m2": 0.5, "ionisation_energy_eV": 3.57, "electron_affinity_eV": 1.72, "ionisation_energy_hse06_eV": 3.78, "electron_affinity_hse06_eV": 1.49, "gap_at_face_eV": 1.85, "tensile_surface_stress_averaged_over_directions_N_per_m": 0.2, "outer_atoms_move_out_from_slab_middle_A": {"Te": 0.05, "Ba": -0.32}}, "ground_state": {"method": "r²SCAN+rVV10", "program": "dft", "energy_above_hull_meV_per_atom": 0, "magnetic_order": "none"}, "notes_on_the_results": {"notes": ["The values leave out spin–orbit coupling, which takes the crystal's gap from 1.85 to 1.74 eV, and can move both band edges."]}, "run_times": {"this_property": ["The learned potential PET-OMat, first guess at the structure, which DFT may not use (14 atoms): 14 s on 4 vCPUs (AMD EPYC).", "The learned potential PET-OMat, screening and relaxations of candidate slabs, 3 runs (at most 128 atoms): from 57 s (1 face) to 3.3 min (13 faces) on 16 vCPUs (AMD EPYC), summing to 5.2 min.", "r²SCAN+rVV10 relaxation in a fixed cell, 3 runs (cell with vacuum): from 49 s (28 atoms, 9 k-points, 5 steps) to 1.9 min (42 atoms, 6 k-points, 5 steps) on 4 vCPUs (Intel Xeon), summing to 3.8 min.", "r²SCAN+rVV10 relaxation in a fixed cell, 3 runs (cell with vacuum): from 61 s (42 atoms, 9 k-points, 4 steps) to 2.5 min (112 atoms, 3 k-points, 5 steps) on 16 vCPUs (Intel Xeon), summing to 5.4 min.", "r²SCAN+rVV10 single point, 6 runs: from 25 s (28 atoms, 9 k-points, cell with vacuum) to 70 s (42 atoms, 9 k-points, cell with vacuum) on 4 vCPUs, summing to 4.1 min.", "r²SCAN+rVV10 single point, 4 runs (cell with vacuum): from 22 s (42 atoms, 9 k-points) to 1.8 min (112 atoms, 3 k-points) on 16 vCPUs (Intel Xeon), summing to 3.6 min.", "r²SCAN+rVV10 single point, 2 runs (14 atoms): 7 s (36 k-points) and 10 s (3×3×3 k-mesh) on 4 vCPUs.", "r²SCAN+rVV10 single point with band energies, 3 runs (cell with vacuum): from 55 s (42 atoms, 9 k-points, bands at 16 k-points) to 7.2 min (112 atoms, 3 k-points, bands at 10 k-points) on 16 vCPUs (Intel Xeon), summing to 9.1 min.", "r²SCAN+rVV10 single point with band energies, 2 runs (14 atoms, bands at 1 k-point): 7 s (24 k-points) and 8 s (3×3×3 k-mesh) on 4 vCPUs.", "HSE06 single point, 4 runs: from 26 s (28 atoms, 4 k-points, cell with vacuum) to 6.0 min (70 atoms, 2 k-points, cell with vacuum) on 16 vCPUs, summing to 7.8 min.", "Together these used 8.9 vCPU-hours.", "These runs were for 3 cuts of its faces together."]}}